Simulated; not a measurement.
{"step": "a step that breaks Hf43–H263, Hf48–H263 and Si154–H262 and forms Hf43–H262, Hf48–H262 and Si154–H263, which the search gave in place of the O vacancy + H₂ → 2 H on its cations", "site": "a vacancy of O", "place": "0.6 Å into the amorphous SiO₂ from interface 1, orthorhombic HfO₂(100) under amorphous SiO₂", "stack": "orthorhombic HfO₂(100) on amorphous SiO₂", "model": "The clean cell has 261 atoms and is 11.3 × 11.3 Å in the plane. It repeats 13 Å of orthorhombic HfO₂ and 13 Å of amorphous SiO₂, with no vacuum. The periodic stack has 13 Å of orthorhombic HfO₂(100), at its own lattice, and 13 Å of amorphous SiO₂, with two abrupt interfaces and no hydrogen. The crystal's longest axis is normal to the interfaces, so it is polarised along them, and not across them. The glass was melted and quenched between the crystal's faces, with springs to keep the crystal whole, on the learned potential NEP89, and then annealed on the learned potential PET-MAD, while a restraint kept the layers from polarising along the normal. This one was chosen from 8 that r²SCAN relaxed, by their energies, gaps, built-in fields and odd coordinations. r²SCAN aged it by keeping whichever of 210 local disturbances lowered it, and relaxed its atoms and its period. It is one model of many possible local structures.", "method": "Plane-wave PAW DFT in our DFT code, with waves that fade out about a cutoff of 510 eV and end at 561, the one k-point (¼, ¼, ¼) and 0.01 eV of Gaussian smearing. A model of springs sketched routes for this step, with its possible partners and the sides from which they meet. PET-MAD and another learned potential followed those, and proposed 1 route. The meta-GGA r²SCAN took a single point at each one's top, and relaxed the ends of each, with all atoms free in a fixed lattice. It ran a climbing-image nudged elastic band of five inner images on 1 of them. The screened hybrid HSE06 then relaxed that route's ends and band again. The values in the double range-separated hybrid HISS are single points on HSE06's structures. The values in r²SCAN+rVV10 and the GGA RPBE are single points on r²SCAN's structures. The periodic images of each stage's fitted dipole are removed by this study's own model of layered dielectrics. Every functional's start, top and end were solved with a search for lower electronic states. This is one step at one site of one model, and another mechanism can be lower. The energies have no vibrations, tunnelling or temperature.", "known_errors": "Against 10 measured activation energies of H₂'s reaction with dangling bonds and of the H's loss, with zero-point terms, HSE06 was 0.35 eV off on average (16% of their size). That missed our marks, but beat predicting no change between like cases. The others' mean misses were: HISS 0.36 eV (17%), r²SCAN 0.39 eV (18%). At the Si and Ge of a channel, its barriers counted from H₂ in the gas were on average 0.33 eV too low (21%), and its energies to free an H atom 0.48 eV too high (18%). Some of the measured barriers count from H₂ dissolved in the oxide, which could move that first error by 0.1 eV (6%) either way. Those are all in Si, SiGe, SiC or SiO₂, and no other material's, passivant's or step's energy was checked. In 162 cases drawn at random, a wider search from another seed found a top over 0.1 eV lower in r²SCAN for 11, by up to 1.05 eV (65% of its barrier). In 124 cases, VASP's r²SCAN barrier on the same structures differed by 0.01 eV on average (0.9%). A site alone was relaxed once from the clean stack's structure, with no search for lower forms. ", "notes": ["The path was begun for the named step, so a more direct one between these ends can be much lower.", "In HSE06 and r²SCAN the step between the relaxed ends differs from its name, as Si154–H262 also breaks and H262–H263 is parted at both ends."], "conventions": "The reaction energy is the end's less the start's. Each is this route's own local minimum, with the reactants or the products side by side, and their lowest form can lie well under it. Atoms keep their numbers in the clean stack, but for added ones and the site's own H, which follow those, and z runs across the layers. Each near atom is given in one periodic image, so a bond may cross the cell's edge. An IAO charge is an atom's charge in our DFT code's intrinsic atomic orbitals.", "bonds_in_HSE06": {"broken": ["Hf43–H263", "Hf48–H263", "Si154–H262"], "formed": ["Hf43–H262", "Hf48–H262", "Si154–H263"]}, "barrier_eV": {"HSE06": 1.59, "HISS": 1.83}, "reverse_barrier_eV": {"HSE06": 1.59, "HISS": 1.83}, "reaction_energy_eV": {"HSE06": 0.0, "HISS": 0.0}, "agreement_of_the_functionals": {"spread_of_the_barrier": "0.59 eV, or 37% of HSE06's barrier", "all_give_the_reaction_energy_one_sign": true}, "paths": {"HSE06": {"distance_along_it_angstrom": [0.0, 1.05, 2.32, 3.27, 4.27, 5.3, 6.3], "uncorrected_energy_eV": [0.0, 0.29, 1.35, 1.59, 1.3, 0.22, 0.0], "lengths_angstrom": {"Hf43–H262": [3.64, 3.52, 2.95, 2.42, 2.66, 2.47, 2.16], "Hf43–H263": [2.16, 2.48, 2.62, 3.12, 3.09, 3.57, 3.64], "Hf48–H262": [2.72, 2.46, 2.2, 2.37, 2.07, 1.87, 1.94], "Hf48–H263": [1.94, 1.87, 2.25, 2.57, 2.15, 2.5, 2.72], "Si154–H262": [1.45, 1.48, 2.09, 2.62, 2.81, 3.0, 3.2], "Si154–H263": [3.2, 2.97, 2.87, 2.43, 1.99, 1.47, 1.45], "H262–H263": [1.98, 1.62, 0.79, 0.74, 0.85, 1.68, 1.98]}}}, "rates": {"about": "Estimates as (kT/h) exp(−barrier/kT), with any zero-point term above, and with no entropy or tunnelling. They are for atoms that already lie as at that end, so the supply of a reactant isn't in them. A barrier under 0.15 eV has none, nor has a path with no top between its ends, or an end that is held or that lies over a dip. The isotope ratio is from the harmonic partition functions of the modes above. An error of 0.1 eV is a factor of 18 at 125 °C, and of 6 at 400 °C.", "forward at 125 °C": {"log10_per_second": {"HSE06": -6.6, "HISS": -9.6}, "spread_in_decades": 7.4, "rate_over_that_with_D_for_every_moving_H": 1.2}, "forward at 400 °C": {"log10_per_second": {"HSE06": 1.6, "HISS": -0.2}, "spread_in_decades": 4.4, "rate_over_that_with_D_for_every_moving_H": 1.1}, "reverse at 125 °C": {"log10_per_second": {"HSE06": -6.6, "HISS": -9.6}, "spread_in_decades": 7.4, "rate_over_that_with_D_for_every_moving_H": 1.2}, "reverse at 400 °C": {"log10_per_second": {"HSE06": 1.6, "HISS": -0.2}, "spread_in_decades": 4.4, "rate_over_that_with_D_for_every_moving_H": 1.1}}, "electrons_in_HSE06": {"gap of orthorhombic HfO₂, eV": 6.03, "start": {"iao_charges": {"H262": -0.18, "H263": -0.29, "Si154": 1.54, "Hf48": 1.52}, "localised orbitals over the valence edge of orthorhombic HfO₂": [{"eV": 1.07, "spin": "both", "filling": 1.0, "largest_shares": {"H263": 0.46, "O128": 0.09, "O147": 0.08}}]}, "top": {"iao_charges": {"H262": -0.04, "H263": 0.1, "Si154": 0.95, "Hf48": 1.54}, "localised orbitals over the valence edge of orthorhombic HfO₂": [{"eV": 2.38, "spin": "both", "filling": 1.0, "largest_shares": {"Si154": 0.44, "O141": 0.07}}, {"eV": 6.03, "spin": "both", "filling": 0.0, "largest_shares": {"Hf48": 0.18, "Hf44": 0.07, "Hf41": 0.04, "Hf32": 0.04}}]}, "end": {"iao_charges": {"H262": -0.29, "H263": -0.18, "Si154": 1.54, "Hf48": 1.52}, "localised orbitals over the valence edge of orthorhombic HfO₂": [{"eV": 1.08, "spin": "both", "filling": 1.0, "largest_shares": {"H262": 0.46, "O128": 0.09, "O147": 0.08}}]}}, "ends_in_HSE06": {"start": [{"atom": "H262", "bonds_angstrom": {"Si154": 1.453}}, {"atom": "H263", "bonds_angstrom": {"Hf48": 1.943, "Hf43": 2.164}, "bond_angles_degrees": [110.6]}, {"atom": "Si154", "bonds_angstrom": {"H262": 1.453, "O237": 1.603, "O141": 1.613, "O242": 1.675}, "bond_angles_degrees": [106.8, 107.2, 108.1, 110.0, 111.7, 112.8]}, {"atom": "Hf48", "bonds_angstrom": {"H263": 1.943, "O197": 1.984, "O128": 2.023, "O241": 2.078, "O107": 2.127, "O118": 2.297}}], "end": [{"atom": "H262", "bonds_angstrom": {"Hf48": 1.943, "Hf43": 2.162}, "bond_angles_degrees": [110.7]}, {"atom": "H263", "bonds_angstrom": {"Si154": 1.454}}, {"atom": "Si154", "bonds_angstrom": {"H263": 1.454, "O237": 1.603, "O141": 1.613, "O242": 1.675}, "bond_angles_degrees": [106.9, 107.2, 108.1, 110.0, 111.7, 112.8]}, {"atom": "Hf48", "bonds_angstrom": {"H262": 1.943, "O197": 1.985, "O128": 2.022, "O241": 2.078, "O107": 2.126, "O118": 2.297}}]}, "near_atoms_in_HSE06_angstrom": {"start": {"H263": [0.1, 0.05, -0.94], "H262": [-1.04, -1.18, 0.13], "O239": [1.4, 1.47, 0.65], "Si154": [-2.36, -1.14, 0.73], "O241": [2.38, -0.83, -0.73], "O237": [-2.65, 0.27, 1.45], "Hf48": [0.78, -1.52, -1.86], "Si165": [2.68, 0.54, 0.18], "O147": [1.24, 1.88, -1.84], "O196": [-2.24, 1.08, -0.98], "Si187": [0.95, 2.67, -0.39], "O128": [-0.69, -0.59, -2.89], "O240": [-0.36, -1.5, 2.65], "Hf43": [-0.71, 1.47, -2.35], "O205": [-0.58, 3.06, -0.71], "Si159": [-3.05, 1.49, 0.45], "O197": [0.72, -3.07, -0.63], "O242": [-3.47, -1.33, -0.51], "O141": [-2.61, -2.35, 1.77], "Si166": [-1.27, -2.86, 2.52], "O107": [2.04, -0.99, -3.5], "Si175": [-0.52, -3.99, -0.14], "O250": [-1.82, -3.4, -0.91], "O118": [0.95, -3.31, -3.29], "Si169": [-5.04, -1.82, -0.49]}, "top, those over 0.1 Å from the start": {"H263": [0.0, 0.0, 0.0], "H262": [-0.18, 0.23, -0.68], "Si154": [-1.96, -1.41, 0.34], "O241": [2.19, -0.85, -0.68], "O237": [-2.21, 0.02, 1.14], "Hf48": [0.67, -1.64, -1.85], "O147": [1.16, 1.73, -1.76], "O196": [-2.24, 1.12, -1.12], "O128": [-0.62, -0.4, -2.78], "O240": [-0.26, -1.59, 2.6], "Hf43": [-0.79, 1.75, -2.45], "Si159": [-2.91, 1.28, 0.42], "O197": [0.73, -3.35, -0.76], "O242": [-3.37, -1.52, -0.72], "O141": [-2.48, -2.44, 1.56], "Si175": [-0.49, -4.2, -0.11], "O250": [-1.87, -3.98, -0.97]}, "end, those over 0.1 Å from the start": {"H263": [-1.03, -1.18, 0.13], "H262": [0.1, 0.04, -0.94]}}, "run_times": ["r²SCAN relaxation in our DFT code (261 atoms): 95 s on 16 vCPUs (AMD EPYC).", "r²SCAN single point with a search for lower states in our DFT code, 5 runs (260 to 262 atoms): 261 to 856 s each on 16 vCPUs (AMD EPYC, Intel Xeon).", "sketches of the reaction's routes from a model of springs: 4 s on 2 vCPUs (AMD EPYC).", "searches for saddles and their ends with a learned potential, and not DFT (262 atoms): 5 s on one shared H100.", "search of the reaction's routes with the learned potential PET-MAD (262 atoms): 1,046 s on 16 vCPUs (Intel Xeon).", "r²SCAN single point in our DFT code (262 atoms): 157 s on 16 vCPUs (AMD EPYC 9755).", "r²SCAN relaxation of a reaction's end in our DFT code, 3 runs (260 to 262 atoms): 205 to 696 s each on 16 vCPUs (AMD EPYC, Intel Xeon 6975P-C).", "r²SCAN elastic band in our DFT code (262 atoms): 1,318 s on 32 vCPUs (AMD EPYC).", "HSE06 relaxation in our DFT code (261 atoms): 481 s on 32 vCPUs (AMD EPYC).", "HSE06 single point with a search for lower states in our DFT code (261 atoms): 63 s on one H200.", "HSE06 relaxation of a reaction's end in our DFT code, 2 runs (262 atoms): 255 to 364 s each on 32 vCPUs (AMD EPYC).", "HSE06 elastic band in our DFT code (262 atoms): 4,664 s on 32 vCPUs (AMD EPYC).", "HSE06 single point with a search for lower states in our DFT code, 4 runs (260 to 262 atoms): 60 to 62 s each on one H100.", "HSE06 relaxation of a reaction's end in our DFT code (260 atoms): 21 s on one H100.", "HISS single point with a search for lower states in our DFT code, 4 runs (260 to 262 atoms): 77 to 94 s each on one H100.", "HISS single point with a search for lower states in our DFT code (261 atoms): 75 s on one H200.", "RPBE single point with a search for lower states in our DFT code, 4 runs (260 to 262 atoms): 151 to 314 s each on 16 vCPUs (AMD EPYC, Intel Xeon).", "RPBE single point with a search for lower states in our DFT code (261 atoms): 12 s on one H100.", "r²SCAN+rVV10 single point with a search for lower states in our DFT code, 4 runs (260 to 262 atoms): 207 to 795 s each on 16 vCPUs (AMD EPYC, Intel Xeon).", "r²SCAN+rVV10 single point with a search for lower states in our DFT code (261 atoms): 14 s on one H100.", "r²SCAN displacements of hydrogen in our DFT code, 3 runs (262 atoms): 475 to 722 s each on 16 vCPUs (AMD EPYC)."]}